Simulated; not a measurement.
{"formula": "FeSeO4", "space_group": "Pnma", "property": "altermagnetism and spin splitting", "method": {"name": "r²SCAN+U (U = 2.5 eV on Fe)", "program": "dft", "known_error": "Its classing of a given order agreed with a second analysis for all 137 antiferromagnets in our tests, and r²SCAN overstated the largest splitting by 40% in the one metal that we set against photoemission (Yang et al., arXiv:2405.12575)."}, "notes": ["The remaining notes are on the crystal's structure and ground state.", "In our tests on oxides, the gap in r²SCAN with a U missed measured ones by 0.5 eV on average, and was about as often too wide as too narrow.", "r²SCAN+U can choose the wrong magnetic order, or give one to a crystal that really has none."], "structure": {"cell": {"a": 9.181, "b": 6.833, "c": 4.959}, "sites": [["Fe", "4a", 0, 0, 0], ["Se", "4c", 0.1796, 0.25, 0.4762], ["O", "4c", 0.1194, 0.25, 0.7909], ["O", "4c", 0.361, 0.25, 0.4524], ["O", "8d", 0.125, 0.0484, 0.3295]], "relaxed_in": "r²SCAN+U (U = 2.5 eV on Fe)", "starting_structure": "a guess, made by putting other elements into another crystal's structure, and relaxing or resizing it with learned potentials"}, "values": {"is_altermagnet": true, "largest_spin_moment_within_a_sphere_μB": 3.43, "wave_type": "d", "mean_splitting_in_the_top_1_eV_of_filled_states_eV": 0.004, "mean_splitting_in_the_bottom_1_eV_of_empty_states_eV": 0.045, "largest_splitting_in_those_filled_states_eV": 0.025, "is_clearly_below_other_sorts_of_order": true, "best_other_order_less_best_altermagnet_meV_per_magnetic_atom": 2.0}, "ground_state": {"method": "r²SCAN+U", "program": "dft", "energy_above_hull_meV_per_atom": 76, "magnetic_order": "antiferromagnetic"}, "notes_on_the_results": {"notes": ["In the calculated order, spins are opposed in all of the Fe–Fe pairs at 3.42 Å. The real crystal's pattern can be another.", "It is an altermagnet, of d-wave type. No translation or inversion takes one spin's atoms to the other's, but a twofold screw rotation does. So the two spins' bands are split, with a sign that changes across two surfaces through Γ. Of the orders that were searched, the best that isn't an altermagnet lies 2 meV per Fe higher. That compares the best order of each sort on the structure and k-points of the search's rougher runs, and so leaves out what each gains by relaxing. An order that alternates from cell to cell is no altermagnet. For each of the 7 distinct ways to double the cell, the one that is most like this order was also run, with no atom moved from this order's own relaxed structure. The lowest of those, which alternates across the (100) planes, lies 2 meV per Fe higher. The energy that is given for the best other order counts the lowest of the doubled cells too.", "The splittings leave out spin–orbit coupling, and are between each band and the same band of the other spin at its k-point. A mean splitting is over a mesh of 251 k-points that is skewed to keep off the planes where symmetry allows no splitting. The largest splitting found in the top 1 eV of the filled states is 0.025 eV, between −0.06 and −0.04 eV from the valence top, at a point near k = (0.31, 0.23, 0.01). Bands are paired in order of energy, which understates a splitting where they cross. Here k is in the reciprocal axes of the conventional cell."]}, "run_times": {"this_property": ["r²SCAN+U single point with band energies (24 atoms, 120 k-points, bands at 125 k-points, spin-polarised): 89 s on 16 vCPUs (Intel Xeon).", "r²SCAN+U single point, 8 runs (spin-polarised): from 37 s (24 atoms, 96 k-points) to 79 s (48 atoms, 48 k-points) on 16 vCPUs (Intel Xeon), summing to 7.2 min.", "Together these used 2.3 vCPU-hours."]}}